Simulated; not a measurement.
{"formula": "Tl2AuSbBr6", "space_group": "P1", "property": "Bader charges", "method": {"name": "r²SCAN+rVV10, with Bader's analysis of the density", "program": "our DFT code", "known_error": "In our tests on over 100 crystals, our DFT code's and VASP's mean charges of an element differed by 0.01 e in the median, and by about 0.3 e at most, in perchlorates, where our DFT code's match a calculation with all the electrons."}, "notes": ["Sites are numbered by element in the order of the structure's list, and are given only where an element's atoms differ by 0.05 e or more.", "A Bader charge is not an oxidation state: in a salt it's usually smaller, and in an alloy it also counts how the atoms share the space.", "Our own script averages the atoms' charges, and gives any maximum of the density on a bond between two like atoms of a non-metal or metalloid to those atoms.", "The values leave out spin–orbit coupling.", "The remaining notes are on the crystal's structure and ground state.", "In our tests on compounds of Rh, Ir, Pd, Pt or Au with oxygen or a halogen, the gap in r²SCAN+rVV10 was typically 30 to 50% narrower than HSE06's, which may itself be too wide.", "With spin–orbit coupling a gap in r²SCAN+rVV10 is usually too narrow, so it needn't be nearer the real one than the gap without."], "caution": "The crystal's structure or ground state is in some doubt; see the notes after the results.", "structure": {"cell": {"a": 7.699, "b": 7.797, "c": 7.794, "alpha": 94.93, "beta": 116.72, "gamma": 120.51}, "sites": [["Tl", "1a", 0, 0, 0], ["Tl", "1a", 0.0387, 0.6407, 0.5052], ["Au", "1a", 0.3134, 0.1243, 0.8027], ["Sb", "1a", 0.4879, 0.8208, 0.2533], ["Br", "1a", 0.017, 0.1781, 0.588], ["Br", "1a", 0.0163, 0.573, 0.9258], ["Br", "1a", 0.4125, 0.0729, 0.4403], ["Br", "1a", 0.4393, 0.5838, 0.4782], ["Br", "1a", 0.6472, 0.1215, 0.0435], ["Br", "1a", 0.6377, 0.6262, 0.0942]], "relaxed_in": "r²SCAN+rVV10", "starting_structure": "a calculated one from the Alexandria database"}, "values": {"mean_charges_e": {"Tl": 0.71, "Au": 0.17, "Sb": 1.4, "Br": -0.5}, "charges_of_unlike_sites_e": {"Br1": -0.4, "Br2": -0.53, "Br3": -0.56, "Br4": -0.54, "Br5": -0.41, "Br6": -0.57}, "mean_basin_volumes_Å3": {"Tl": 33.0, "Au": 26.2, "Sb": 20.6, "Br": 36.0}}, "ground_state": {"method": "r²SCAN+rVV10", "program": "our DFT code", "energy_above_hull_meV_per_atom": 50, "magnetic_order": "none"}, "notes_on_the_results": {"notes": ["The remaining notes are on the crystal's structure and ground state.", "The crystal's relaxation moved far from the starting structure.", "The crystal's strongest bonds, judged by their lengths, formed layers before its relaxation, and now form a three-dimensional network."]}, "run_times": {"this_property": ["Our DFT code, r²SCAN+rVV10 single point with Bader charges (10 atoms, 5×5×5 k-mesh): 25 s on 16 vCPUs (Intel Xeon)."]}}